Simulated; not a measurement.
{"material": "VRh₃ on InGaAs₂(001)", "family": "metallic compounds on III–V and II–VI semiconductors", "design": {"semiconductor": "InGaAs2", "face": "(001)", "contact": "VRh3"}, "name": "VRh₃ on InGaAs₂(001)", "semiconductor": "InGaAs2", "semiconductor_face": "(001)", "contact": "VRh3", "contact_structure": "relaxed from COD 1523066", "contact_space_group": "Pm-3m", "spin": "none, so any magnetic order is left out", "terminating_element": null, "segregated_element": null, "method": "Periodic cells of alternating semiconductor and contact, each with two interfaces and its own orientation of the contact, which takes the strain. The learned potential PET-MAD chose each cell's endings and arrangement. Our DFT code then relaxed all but the semiconductor's middle in r²SCAN (with that build's own PAW datasets, at 480 eV). That build's own runs of the bulk crystals set its energies and levels against tables of the crystals' lattices, energies of formation and HSE06 band edges. Those tables and the comparison with measurements were made beforehand, with older builds of our DFT code. A barrier joins r²SCAN's Fermi level to the bulk's HSE06 band edges through the electrostatic potential in that middle, with spin–orbit coupling in the valence edge. It and the interface energy are means of the cell's two interfaces. The interface energy is against the bulk semiconductor and the strained contact, whose strain energy is the learned potential's, at the chemical potentials given, which are in the middle of any range that is left free, and against the pure element for any added atoms. That with no reservoir has each cell at the potentials that favour it least, of those that the two crystals allow with the difference between the two mixed elements held as given. A relaxation has settled once its forces are under 0.12 eV/Å and the next step promises under 0.03 eV, or once they are under 0.35 eV/Å and two steps have gained under 0.03 eV.", "check_against_measurements": {"summary": "This method failed its comparison with measurements on such contacts. Against 47 published barriers of cleanly laid contacts on III–V crystals, nearly all pure metals and two on an antimony-covered face, it was 0.30 eV off (root mean square), and 0.19 eV too low on average. The difference between two contacts on one crystal was 0.22 eV off, which is worse than the 0.17 eV of predicting none, though the difference between two semiconductors under one metal did beat that. These compounds, the ordered alloys and interface energies are unchecked. So these values are this method's, and aren't known to be a real contact's.", "properties": {}}, "notes": ["with one cell, the barrier is that of the arrangement found, and another search could give a different one", "arsenic's chemical potential is against its layers as r²SCAN relaxed them, which lie much further apart than in grey arsenic", "every interface is clean and at 0 K; the search lets the outer 3 to 4 Å of each crystal mix, which for a reactive metal can take up most or all of the contact, as that may be only 11 Å thick", "the search is short and can miss the lowest arrangement, and the barriers have no image lowering or band bending", "the k-mesh is shifted to leave out the zone's centre, so states at a band's very edge aren't sampled; a negative barrier means that the Fermi level lies in the band, and its size is rough", "VASP supplied the band edges' small steps from the k-mesh to the true extrema, and the spin–orbit shift", "the two mixed elements' chemical potentials differ as the energies of formation of InAs and GaAs do, or as nearly as the contact allows", "InGaAs₂ is an ordered crystal, which stands for the alloy with equal parts"], "caution": "Some of these results are doubtful; see the notes after them.", "electron_barrier_eV": 0.18, "hole_barrier_eV": 0.34, "hse06_band_gap_eV": 0.52, "interface_energy_J_per_m2": null, "interface_energy_with_no_reservoir_J_per_m2": null, "values_are": "means over the cells", "cells_without_a_result": 0, "barrier_standard_error_eV": 0.14, "barrier_standard_error_is": "from the 0.14 eV by which such a contact's cells usually scatter", "chemical_potentials_against_the_elements_eV": {"In": -0.36, "Ga": -0.49, "As": -0.36, "V": -0.83, "Rh": -0.28}, "cells": [{"contact_face": "(100)", "contact_strains_percent": [-1.5, -1.5], "area_angstrom2": 69.0, "formula": "As32Ga14In16Rh54V15", "electron_barrier_eV": 0.18, "hole_barrier_eV": 0.34, "interface_energy_J_per_m2": null, "depth_of_the_deepest_atom_whose_bonding_differs_from_the_bulks_angstrom": 4.2, "k_mesh": [4, 4, 1], "largest_force_eV_per_angstrom": 0.111, "relaxation_settled": true, "thickest_mixed_layer_angstrom": 0.6, "contact_atoms": 69, "contact_atoms_over_3.6_angstrom_from_the_semiconductors": 37, "structure_from_the_learned_potential": {"lattice_angstrom": [[8.308, -0.0, 0.0], [-0.0, 8.308, 0.0], [2.983, -2.998, 35.997]], "species": ["V", "V", "V", "V", "Rh", "Rh", "Rh", "Rh", "Rh", "V", "As", "As", "Rh", "Rh", "Rh", "Rh", "Rh", "Rh", "Rh", "Rh", "As", "As", "In", "In", "In", "In", "As", "As", "As", "As", "Ga", "Ga", "Ga", "Ga", "As", "As", "As", "As", "In", "In", "In", "In", "As", "As", "As", "As", "Ga", "Ga", "Ga", "Ga", "As", "As", "As", "As", "In", "In", "In", "In", "As", "As", "As", "As", "Ga", "Ga", "Ga", "Ga", "As", "As", "As", "As", "In", "In", "In", "In", "Rh", "Ga", "As", "As", "As", "Ga", "As", "Rh", "Rh", "Rh", "Rh", "Rh", "Rh", "Rh", "Rh", "Rh", "Rh", "V", "V", "V", "V", "V", "Rh", "Rh", "Rh", "Rh", "Rh", "Rh", "Rh", "Rh", "Rh", "Rh", "Rh", "Rh", "Rh", "Rh", "Rh", "V", "V", "V", "V", "V", "Rh", "Rh", "Rh", "Rh", "Rh", "Rh", "Rh", "Rh", "Rh", "Rh", "Rh", "Rh", "Rh", "Rh", "Rh"], "cartesian_positions_angstrom": [[5.92, 0.896, -14.82], [2.418, 7.443, -14.825], [7.435, 5.914, -14.817], [0.904, 2.423, -14.816], [6.678, 3.413, -14.729], [1.653, 4.924, -14.729], [3.373, 1.657, -14.715], [4.956, 6.683, -14.713], [0.011, 0.014, -14.67], [4.17, 4.17, -14.537], [0.011, 4.169, -12.827], [4.169, 0.019, -12.841], [0.622, 6.497, -12.811], [7.713, 1.839, -12.812], [5.081, 2.378, -12.793], [3.253, 5.967, -12.789], [1.855, 0.616, -12.727], [6.482, 7.721, -12.722], [5.978, 5.069, -12.738], [2.356, 3.27, -12.731], [4.169, 4.17, -11.405], [0.016, 0.014, -11.268], [2.015, 6.211, -10.367], [6.293, 2.093, -10.368], [6.173, 6.31, -10.326], [2.134, 2.029, -10.324], [4.106, 6.305, -8.67], [4.203, 2.01, -8.671], [8.27, 6.166, -8.662], [0.037, 2.153, -8.661], [0.004, 0.004, -7.343], [8.31, 4.158, -7.231], [4.156, 0.004, -7.235], [4.159, 4.157, -7.354], [6.258, 8.305, -5.925], [6.208, 4.155, -5.925], [2.057, 0.004, -5.924], [2.107, 4.153, -5.927], [6.231, 6.231, -4.323], [6.231, 2.077, -4.323], [2.077, 6.231, -4.323], [2.077, 2.077, -4.323], [-0.0, 6.231, -2.726], [8.308, 2.077, -2.726], [4.154, 6.231, -2.726], [4.154, 2.077, -2.726], [0.0, 0.0, -1.363], [8.308, 4.154, -1.363], [4.154, -0.0, -1.363], [4.154, 4.154, -1.363], [6.231, 8.308, 0.0], [6.231, 4.154, 0.0], [2.077, -0.0, 0.0], [2.077, 4.154, 0.0], [6.231, 6.231, 1.597], [6.231, 2.077, 1.597], [2.077, 6.231, 1.597], [2.077, 2.077, 1.597], [-0.0, 6.231, 3.195], [8.308, 2.077, 3.195], [4.154, 6.231, 3.195], [4.154, 2.077, 3.195], [0.0, 0.0, 4.557], [8.308, 4.154, 4.557], [4.154, -0.0, 4.557], [4.154, 4.154, 4.557], [6.225, 8.349, 5.966], [6.226, 4.143, 5.987], [2.087, -0.05, 5.95], [2.078, 4.07, 5.868], [1.468, 2.021, 7.439], [6.78, 6.252, 7.433], [1.72, 6.11, 7.426], [6.784, 2.096, 7.608], [0.178, 6.175, 9.51], [2.264, 2.806, 9.802], [4.907, 1.91, 9.999], [3.075, 5.48, 10.006], [7.854, 3.785, 10.033], [6.232, 7.028, 10.052], [1.184, 0.156, 10.041], [3.851, 3.656, 11.6], [3.007, 1.135, 11.624], [0.492, 1.992, 11.64], [1.338, 4.495, 11.623], [6.331, 2.853, 11.746], [2.16, 6.975, 11.726], [5.496, 0.344, 11.762], [4.66, 6.154, 11.771], [7.963, 7.81, 11.821], [7.151, 5.338, 11.837], [2.168, 2.823, 13.412], [3.82, 7.789, 13.526], [7.133, 1.182, 13.534], [5.486, 4.484, 13.55], [0.516, 6.164, 13.545], [4.608, 2.019, 13.614], [1.36, 0.385, 13.618], [2.986, 5.262, 13.623], [8.037, 3.648, 13.635], [6.288, 6.996, 13.691], [6.316, 2.832, 15.53], [2.991, 1.172, 15.552], [7.987, 7.822, 15.538], [4.643, 6.15, 15.553], [1.34, 4.493, 15.563], [7.152, 5.318, 15.542], [3.822, 3.658, 15.562], [0.507, 2.007, 15.556], [5.478, 0.35, 15.55], [2.164, 6.984, 15.528], [5.494, 4.474, 17.393], [2.149, 2.818, 17.396], [7.154, 1.172, 17.396], [3.84, 7.834, 17.394], [0.496, 6.167, 17.391], [7.971, 3.669, 17.45], [4.656, 2.005, 17.454], [1.336, 0.331, 17.45], [6.321, 6.978, 17.443], [2.991, 5.329, 17.457], [6.312, 2.822, 19.359], [2.995, 1.17, 19.349], [7.985, 7.829, 19.356], [4.66, 6.15, 19.37], [1.329, 4.5, 19.374], [7.15, 5.328, 19.363], [3.821, 3.66, 19.378], [0.488, 2.01, 19.344], [5.5, 0.33, 19.341], [2.168, 6.991, 19.378]]}, "structure_relaxed_in_r2scan": {"lattice_angstrom": [[8.308, 0.0, 0.0], [0.0, 8.308, 0.0], [2.985, -3.0, 36.049]], "species": ["V", "V", "V", "V", "Rh", "Rh", "Rh", "Rh", "Rh", "V", "As", "As", "Rh", "Rh", "Rh", "Rh", "Rh", "Rh", "Rh", "Rh", "As", "As", "In", "In", "In", "In", "As", "As", "As", "As", "Ga", "Ga", "Ga", "Ga", "As", "As", "As", "As", "In", "In", "In", "In", "As", "As", "As", "As", "Ga", "Ga", "Ga", "Ga", "As", "As", "As", "As", "In", "In", "In", "In", "As", "As", "As", "As", "Ga", "Ga", "Ga", "Ga", "As", "As", "As", "As", "In", "In", "In", "In", "Rh", "Ga", "As", "As", "As", "Ga", "As", "Rh", "Rh", "Rh", "Rh", "Rh", "Rh", "Rh", "Rh", "Rh", "Rh", "V", "V", "V", "V", "V", "Rh", "Rh", "Rh", "Rh", "Rh", "Rh", "Rh", "Rh", "Rh", "Rh", "Rh", "Rh", "Rh", "Rh", "Rh", "V", "V", "V", "V", "V", "Rh", "Rh", "Rh", "Rh", "Rh", "Rh", "Rh", "Rh", "Rh", "Rh", "Rh", "Rh", "Rh", "Rh", "Rh"], "cartesian_positions_angstrom": [[5.908, 0.875, -14.855], [2.42, 7.452, -14.853], [7.453, 5.901, -14.85], [0.879, 2.424, -14.848], [6.651, 3.39, -14.752], [1.682, 4.94, -14.753], [3.366, 1.687, -14.741], [4.964, 6.642, -14.74], [0.01, 0.012, -14.704], [4.167, 4.163, -14.599], [0.011, 4.163, -12.841], [4.164, 0.008, -12.855], [0.648, 6.512, -12.839], [7.68, 1.816, -12.836], [5.052, 2.386, -12.828], [3.278, 5.94, -12.828], [1.841, 0.644, -12.762], [6.486, 7.684, -12.756], [5.965, 5.042, -12.785], [2.362, 3.284, -12.783], [4.165, 4.163, -11.419], [0.013, 0.007, -11.286], [2.024, 6.233, -10.398], [6.29, 2.076, -10.396], [6.2, 6.296, -10.364], [2.114, 2.031, -10.364], [4.114, 6.296, -8.686], [4.198, 2.017, -8.686], [8.284, 6.168, -8.667], [0.029, 2.143, -8.665], [0.002, 0.0, -7.338], [8.309, 4.156, -7.231], [4.155, 0.002, -7.242], [4.156, 4.156, -7.35], [6.254, 8.306, -5.923], [6.206, 4.156, -5.923], [2.057, 0.003, -5.923], [2.104, 4.154, -5.924], [6.231, 6.231, -4.323], [6.231, 2.077, -4.323], [2.077, 6.231, -4.323], [2.077, 2.077, -4.323], [0.0, 6.231, -2.726], [8.308, 2.077, -2.726], [4.154, 6.231, -2.726], [4.154, 2.077, -2.726], [0.0, 0.0, -1.363], [8.308, 4.154, -1.363], [4.154, 0.0, -1.363], [4.154, 4.154, -1.363], [6.231, 8.308, 0.0], [6.231, 4.154, 0.0], [2.077, 0.0, 0.0], [2.077, 4.154, 0.0], [6.231, 6.231, 1.597], [6.231, 2.077, 1.597], [2.077, 6.231, 1.597], [2.077, 2.077, 1.597], [0.0, 6.231, 3.195], [8.308, 2.077, 3.195], [4.154, 6.231, 3.195], [4.154, 2.077, 3.195], [0.0, 0.0, 4.557], [8.308, 4.154, 4.557], [4.154, 0.0, 4.557], [4.154, 4.154, 4.557], [6.211, 8.368, 5.96], [6.208, 4.112, 5.969], [2.104, -0.016, 5.948], [2.076, 4.106, 5.863], [1.565, 2.07, 7.461], [6.808, 6.238, 7.374], [1.779, 6.15, 7.464], [6.898, 2.09, 7.597], [0.091, 6.12, 9.463], [2.276, 2.772, 9.843], [4.91, 1.909, 10.033], [3.076, 5.483, 10.045], [7.86, 3.773, 10.09], [6.248, 7.021, 10.113], [1.188, 0.132, 10.089], [3.854, 3.655, 11.662], [3.008, 1.144, 11.698], [0.502, 1.992, 11.692], [1.346, 4.503, 11.683], [6.333, 2.84, 11.786], [2.165, 6.975, 11.792], [5.501, 0.341, 11.795], [4.659, 6.146, 11.8], [7.98, 7.795, 11.847], [7.171, 5.333, 11.858], [2.175, 2.822, 13.457], [3.83, 7.789, 13.519], [7.143, 1.164, 13.529], [5.495, 4.49, 13.537], [0.52, 6.158, 13.561], [4.627, 2.011, 13.634], [1.349, 0.384, 13.651], [3.002, 5.269, 13.656], [8.022, 3.644, 13.665], [6.293, 6.984, 13.708], [6.316, 2.825, 15.56], [2.996, 1.168, 15.576], [7.989, 7.814, 15.56], [4.651, 6.146, 15.581], [1.34, 4.492, 15.587], [7.152, 5.31, 15.572], [3.828, 3.654, 15.587], [0.508, 2.003, 15.576], [5.486, 0.341, 15.569], [2.168, 6.98, 15.555], [5.497, 4.471, 17.406], [2.154, 2.811, 17.404], [7.154, 1.168, 17.39], [3.838, 7.828, 17.405], [0.495, 6.159, 17.404], [7.971, 3.662, 17.48], [4.659, 1.995, 17.478], [1.336, 0.328, 17.474], [6.326, 6.977, 17.47], [2.994, 5.323, 17.477], [6.311, 2.819, 19.384], [2.997, 1.164, 19.39], [7.99, 7.82, 19.382], [4.666, 6.136, 19.406], [1.323, 4.503, 19.412], [7.151, 5.32, 19.406], [3.813, 3.653, 19.416], [0.492, 2.003, 19.368], [5.498, 0.322, 19.365], [2.178, 6.987, 19.412]]}}], "notes_on_the_results": {"why_null": "Values of interface_energy_J_per_m2 and interface_energy_with_no_reservoir_J_per_m2 that aren't known to be sound are left out.", "notes": ["the search could add or remove atoms at the chemical potentials given, as if from a reservoir", "along (001) this ordered alloy is a stack of pure planes, and the search tried only three of each face's four endings, so which parent compound's layer meets the contact, and a surplus of up to a plane, may come from that limit or from only a slight preference", "the calculated gap is 0.2 to 0.4 eV narrower than the measured one"]}, "run_times": ["structure search with the learned potential PET-MAD (131 atoms): 763 s on 16 vCPUs (AMD EPYC).", "r²SCAN relaxation of a contact's cell in our DFT code (131 atoms): 601 s on 16 vCPUs (Intel Xeon).", "r²SCAN single point of a contact's cell in our DFT code (131 atoms): 137 s on 32 vCPUs (Intel Xeon).", "r²SCAN single point of the bulk semiconductor in our DFT code (4 atoms): 7 s on 16 vCPUs (Intel Xeon).", "r²SCAN single points of the bulk references in our DFT code, 7 runs (1 to 4 atoms): 3 to 9 s each on 8 vCPUs (AMD EPYC, Intel Xeon)."]}